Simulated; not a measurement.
{"property": "binding of a point defect to a dislocation", "host": "SiC", "host_structure": "4H", "dislocation": "basal 90° Shockley partial", "burgers_vector": "1/3⟨1-100⟩, 1.78 Å long", "line": "⟨11-20⟩", "glide_plane": "(0001)", "core": "C core", "form": "glide set, with the single-period reconstruction, which in r²SCAN lies 0.08 eV/Å above the lowest form found", "defect": "Cr in place of Si", "series": ["Substitutes for Si, and its vacancy, at the basal 90° Shockley partial (C core; single period) in 4H-SiC, by defect", "Cr in place of Si at the dislocations of 4H-SiC, by dislocation"], "definition": "The defect's energy in the perfect crystal less that at its best place found at the core, each over the same cell without it, so that a positive value means attraction. The defect is defined by the atoms added and removed, and may take any shape. The main value has the Fermi level at the middle of each method's own gap, and on each side the charge that HSE06 makes stable there, among those found. The cores' own bands keep their filling.", "cell": "A periodic cell of 896 atoms, 12.3 Å long along the line, has two straight dislocations of opposite sign, joined by a ribbon of single Shockley stacking fault. Each lies 19 Å from the nearest other, and the cell was strained to cancel its mean stress, except along the line. The two cores are chemically unlike. One dislocation takes the defect.", "method": "Plane-wave PAW DFT in our DFT code, at 0 K, with no vibrations or spin–orbit coupling. Every run has a cutoff of 330 eV (the middle of its fade, and below the program's default for many elements) and Gaussian smearing of 0.01 eV. r²SCAN relaxed the structures, at its own lattice. The values in HSE06 and a dielectric-dependent r²SCAN hybrid (15.1% exact exchange, which is 1/ε∞ in r²SCAN) are single points on those. Each supercell's energy follows our DFT code's search for lower electronic states, magnetic ones included. The reference is a perfect supercell of 896 atoms with the same length along the line. Forces are under 0.02 eV/Å, at the k-point (¼, ¼, ¼). Charged cells have Kumagai and Oba's correction, with r²SCAN's static permittivity (a mean of 10.0), and the two cells are aligned by the potential at the atoms farthest from the cores. A charge counts only where our own test finds its carriers bound to the defect, and not spread through the cell or along a core. A carrier that only a hybrid's own relaxation would trap is missed.", "search": "At the core the learned potential PET-OMat made 56 relaxations, from unlike sites and from random leaps. At each charge of the main search another learned potential relaxed 33 starts. DFT relaxed 17 structures: the lowest of those and some sites picked for their strain or bonding, and at other charges its own lowest and some with a bond opened. The perfect crystal was searched likewise, with 10 in DFT. At the charge −1 at the core, HSE06 was also run on a structure of higher spin (4 C at 1.91–2.14 Å, 1.7 Å from the core's middle), which in r²SCAN has 3 μB and lies 0.42 eV above the best. Each hybrid that ran at that charge takes the lower of the two, which in HSE06 is that structure.", "known_errors": "This kind of calculation missed its small check against measurements. In Si, r²SCAN binds neutral O 44% and neutral B 90% more strongly than measured, and neutral Au 53% more weakly, though measurements average over sites. A weaker check of sites, mostly against images of nitride alloys, passed with 9 of 10: in eight cases in GaN, AlN and diamond (four from one experiment) r²SCAN puts the solute on the observed side of the core, as its size alone would, and in GaN it picks the dislocation that gathers more Al, but not the one that gathers more Mg. Binding energies in other hosts, and the charge levels, are unchecked. In 15 repeats, a cell with 1.8 times the atoms changed r²SCAN's binding by 0.025 eV (3%) on average, and by up to 0.08 eV (20%) for a charged dopant in GaAs. In 5, a longer line changed it by 0.016 eV (1%) on average. In 29 random cases, two searches from different seeds, one twice as wide and neither with exchanges of atoms, gave main values within 0.05 eV in 25. For a vacancy and an interstitial in SiC they differed by 0.6 and 0.7 eV (19 and 66%). In 6 cases the energy at some charge differed by over 0.1 eV, so the other charges and the levels are less sure. On 67 bindings in 14 semiconductors, r²SCAN in VASP differed by 0.024 eV (2%) on average, and at most by 0.18 eV (43%), for Cu in InP. That leaves out five in which VASP ended in another spin state, and those in which it gave no value. In 58 tests of r²SCAN, PBEsol and RPBE on small cells, these settings gave forces within 0.5% of those at 600 eV with the default cores.", "charge": {"at_the_core": 0, "in_the_perfect_crystal": 0}, "binding_energy_eV": {"r²SCAN": 0.99, "HSE06": 1.0, "dielectric-dependent r²SCAN hybrid": 0.99}, "agreement": "All find attraction. They span 0.01 eV, or 1% of their mean size.", "by_charge": {"+2": {"r²SCAN at the core": "leaves holes in a band", "r²SCAN in the perfect crystal": "4 C at 1.85–1.87 Å, 0.0 μB, and metastable, as freeing carriers to a band gains 0.38 eV"}, "+1": {"r²SCAN at the core": "leaves holes in a band", "r²SCAN in the perfect crystal": "4 C at 1.90–1.91 Å, 1.0 μB"}, "0": {"r²SCAN at the core": "4 C at 1.86–2.12 Å, 2.0 μB", "r²SCAN in the perfect crystal": "4 C at 1.95–1.96 Å, 2.0 μB", "binding_eV": {"r²SCAN": 0.99, "HSE06": 1.0}}, "−1": {"r²SCAN at the core": "3 C at 1.77–2.05 Å, 1.0 μB", "r²SCAN in the perfect crystal": "4 C at 2.00–2.02 Å, 3.0 μB", "binding_eV": {"r²SCAN": 1.53, "HSE06": 1.08}}, "−2": {"r²SCAN at the core": "leaves electrons in a band", "r²SCAN in the perfect crystal": "4 C at 2.03–2.06 Å, 4.0 μB, and metastable, as freeing carriers to a band gains 0.13 eV"}}, "charge_levels": {"about": "Transitions between the charges that count, in eV above the perfect crystal's valence edge, so with no shallow, hydrogen-like ones. HSE06 has only the charges that r²SCAN makes stable, or nearly so, in or near its gap, at the core or in the crystal. The core's are given only within the window in which the clean core stays neutral, as judged by the clean array's bands and by opening a bond to trap two carriers.", "r²SCAN": {"crystal's_gap": 2.61, "in_the_perfect_crystal": {"0/−1": 2.19}, "window": [0.51, 2.07], "at_the_core": {"0/−1": 1.65}, "binding_eV_with_the_Fermi_level_at_the_window's_ends": [0.99, 1.41]}, "HSE06": {"crystal's_gap": 3.14, "in_the_perfect_crystal": {"+1/0": 0.01, "0/−1": 2.36, "−1/−2": 3.04}, "window": [0.51, 2.61], "at_the_core": {"0/−1": 2.27}, "binding_eV_with_the_Fermi_level_at_the_window's_ends": [1.0, 1.08]}}, "by_place": {"about": "r²SCAN's binding at each unlike place that it relaxed, with the charge 0 there and in the perfect crystal. The crystal has hexagonal and cubic sites, and the reference is the lower, so a place of the other sort includes their difference.", "columns": ["x from the core's middle (Å)", "y", "the clean site's volume (% over the crystal's)", "nearest atoms", "binding (eV)"], "rows": [[1.4, 0.6, 2.7, "4 C at 1.86–2.12 Å", 0.99], [-1.5, 0.6, 2.1, "4 C at 1.86–2.12 Å", 0.94], [0.4, 3.1, 6.3, "4 C at 1.94–2.03 Å", 0.37], [1.2, -2.0, -5.9, "4 C at 1.90–1.97 Å", -0.06], [-5.8, -9.4, 0.3, "4 C at 1.94–1.95 Å", -0.07, "between the dislocations"]]}, "structures_in_r²SCAN": {"about": "Of the main states. Atoms are given in Å from the guest, with z along the line, and at the core y normal to (0001). The crystal's nearest neighbours are 1.89 Å apart. A Löwdin charge depends on its basis, and suits only a comparison of the two places.", "clean_core": {"period_ang": 3.08, "in_6.16_ang_of_line": {"rings_of_3_4_5_or_7_atoms": {"5": 2, "7": 6}, "atoms_without_their_four_usual_neighbours": {"C bonded to 1 C and 3 Si": 4}}, "shortest_and_longest_bonds_ang": {"Si–C": [1.82, 1.99], "C–C": [1.72, 1.72]}, "least_and_greatest_bond_angle_deg": [96, 134]}, "at_the_core": {"ang_from_the_core's_middle": 1.5, "side": "away from the extra half-plane (stretched)", "clean_site's_Voronoi_volume_percent_over_the_crystal's": 2.7, "clean_site's_neighbours": {"C": 4}, "electron's_potential_energy_at_the_clean_site_over_the_far_atoms'_eV": -0.18, "nearest_atoms": "4 C at 1.86–2.12 Å", "ang_off_its_site": 0.16, "host_atoms_that_moved_over_0.3_bonds": 0, "Lowdin_charge_e": 1.08, "moment_added_to_the_cell_muB": 2.0, "guest's_Hirshfeld_moment_muB": 2.0, "atoms": ["Cr 0.00 0.00 0.00", "C -0.64 -0.77 -1.57", "C -0.80 -0.75 1.68", "C -0.08 1.99 -0.35", "C 2.03 -0.56 -0.23", "C -2.18 -0.69 -0.82", "Si -0.24 -2.58 1.27", "Si -1.02 2.54 1.16", "Si 0.14 0.04 3.02", "Si 2.84 0.11 1.28", "Si 1.73 2.60 -0.33", "Si 0.18 0.04 -3.16", "Si -3.07 0.05 0.82", "Si -0.22 -2.60 -1.82", "C -2.29 -0.75 2.27", "Si -1.02 2.56 -1.91", "Si 2.31 -2.42 -0.29", "C -0.05 1.93 2.76", "Si 2.87 0.11 -1.77"]}, "in_the_perfect_crystal": {"nearest_atoms": "4 C at 1.95–1.96 Å", "ang_off_its_site": 0.03, "host_atoms_that_moved_over_0.3_bonds": 0, "Lowdin_charge_e": 1.12, "moment_added_to_the_cell_muB": 2.0, "guest's_Hirshfeld_moment_muB": 1.94, "relaxation_volume_from_the_cell's_pressure_ang3": 3.0, "atoms": ["Cr 0.00 0.00 0.00", "C 0.93 -0.61 -1.60", "C 0.93 -0.61 1.60", "C -1.85 -0.61 0.00", "C 0.00 1.96 0.00", "Si 0.90 -2.49 -1.55", "Si 0.90 -2.49 1.55", "Si -1.79 -2.49 0.00", "Si 0.00 0.04 -3.09", "Si 0.00 0.04 3.09", "Si -2.68 0.04 1.55", "Si -2.68 0.04 -1.55", "Si 2.68 0.04 -1.54", "Si 2.68 0.04 1.54", "C 0.00 -3.11 0.00", "Si -0.89 2.55 -1.54", "Si -0.89 2.55 1.54", "Si 1.78 2.55 0.00"]}}, "run_times": ["r²SCAN relaxation of the host alone in the dipole's cell, with a search for lower electronic states, in our DFT code (896 atoms): 529 s on 32 vCPUs (AMD EPYC).", "a search of a defect's sites and shapes, with the learned potential PET-OMat, 2 runs (896 atoms): 143 to 263 s each on 16 vCPUs (AMD EPYC, Intel Xeon).", "r²SCAN relaxation of the defect in the dipole's cell, with a search for lower electronic states, in our DFT code, 17 runs (896 atoms): 55 to 208 s each on one H100.", "relaxations with a learned potential, and not DFT, 10 runs (896 atoms): 5 to 14 s each on one shared H100.", "r²SCAN relaxation of the host after the guest has left, in the dipole's cell, with a search for lower electronic states, in our DFT code (896 atoms): 34 s on one H100.", "HSE06 single point of the defect in the dipole's cell, with a search for lower electronic states, in our DFT code, 3 runs (896 atoms): 86 to 164 s each on one H100.", "HSE06 single point of the host alone in the dipole's cell, with a search for lower electronic states, in our DFT code (896 atoms): 61 s on one H200.", "r²SCAN relaxation of carriers that the clean core traps, in the dipole's cell, with a search for lower electronic states, in our DFT code, 2 runs (896 atoms): 3,020 to 3,118 s each on 32 vCPUs (AMD EPYC).", "dielectric-dependent r²SCAN hybrid single point of the defect in the dipole's cell, with a search for lower electronic states, in our DFT code (896 atoms): 206 s on one H100.", "dielectric-dependent r²SCAN hybrid single point of the host alone in the dipole's cell, with a search for lower electronic states, in our DFT code (896 atoms): 83 s on one H100.", "r²SCAN relaxation of the host alone in the perfect supercell, with a search for lower electronic states, in our DFT code (896 atoms): 455 s on 32 vCPUs (AMD EPYC).", "r²SCAN relaxation of the defect in the perfect supercell, with a search for lower electronic states, in our DFT code, 10 runs (896 atoms): 54 to 304 s each on one H100.", "HSE06 single point of the defect in the perfect supercell, with a search for lower electronic states, in our DFT code, 5 runs (896 atoms): 79 to 262 s each on one H100.", "HSE06 single point of the host alone in the perfect supercell, with a search for lower electronic states, in our DFT code (896 atoms): 61 s on one H200.", "dielectric-dependent r²SCAN hybrid single point of the defect in the perfect supercell, with a search for lower electronic states, in our DFT code (896 atoms): 127 s on one H100.", "dielectric-dependent r²SCAN hybrid single point of the host alone in the perfect supercell, with a search for lower electronic states, in our DFT code (896 atoms): 88 s on one H100."]}